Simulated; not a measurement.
{"formula": "NaCdPO4", "space_group": "Pnma", "property": "spin–orbit splittings at the band edges", "method": {"name": "r²SCAN with spin–orbit coupling", "program": "dft", "known_error": "In our tests on 11 semiconductors with no atom heavier than tellurium, r²SCAN's split-off energies were typically 5% under the measured ones (in Carrier and Wei, arXiv:cond-mat/0403409), while its gaps are usually too narrow, and its spin splittings have had only one test against measurement (Sakano et al., arXiv:1205.3005)."}, "notes": ["The bands, and so the gap, were made self-consistent with spin–orbit coupling, with no atom moved.", "The crystal has an inversion, which with time reversal keeps every level twofold, so no band's spins are split.", "The remaining notes are on the crystal's structure and ground state.", "The gap in r²SCAN is typically 20 to 30% too narrow, by our tests."], "structure": {"cell": {"a": 10.86, "b": 6.512, "c": 5.042}, "sites": [["Na", "4a", 0, 0, 0], ["Cd", "4c", 0.2149, 0.25, 0.4825], ["P", "4c", 0.3975, 0.25, 0.9302], ["O", "4c", 0.0306, 0.25, 0.677], ["O", "4c", 0.3946, 0.25, 0.234], ["O", "8d", 0.1698, 0.5615, 0.3065]], "relaxed_in": "r²SCAN", "starting_structure": "a calculated one from the Materials Project"}, "values": {"r²SCAN_gap_without_the_coupling_eV": 3.75, "r²SCAN_gap_with_the_coupling_eV": 3.74, "valence_top_at": "Γ", "conduction_bottom_at": "Γ", "valence_spin_splitting_meV": 0, "valence_spin_splitting_coefficient_α_eV_Å": 0, "conduction_spin_splitting_meV": 0, "conduction_spin_splitting_coefficient_α_eV_Å": 0}, "ground_state": {"method": "r²SCAN", "program": "dft", "energy_above_hull_meV_per_atom": 0, "magnetic_order": "none"}, "notes_on_the_results": {"notes": ["Without the coupling, neither edge is a threefold level that lies clear of the other bands, so no split-off energy is given."]}, "run_times": {"this_property": ["r²SCAN+SOC single point with band energies (28 atoms, 36 k-points, with a search for the band edges over many further k-points): 22 s on 16 vCPUs (AMD EPYC)."]}}